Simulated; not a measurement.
{"formula": "La2RuPd", "space_group": "P4/mmm", "property": "electric field gradients and quadrupole couplings", "method": {"name": "r²SCAN", "program": "our DFT code", "known_error": "In our tests on 74 crystals, 83 quadrupole couplings of various elements lay typically 10% from the measured ones, and within 25% four times in five, though small ones can be far off."}, "notes": ["The gradients are for atoms at rest. Vzz is the tensor's principal value of largest size. A coupling is the size of eQVzz/h, for the isotope's tabulated quadrupole moment Q (Stone, IAEA, INDC(NDS)-0833, 2021).", "The gradient at Pd is what is left of large parts that cancel. In our repeats of gradients over 0.3 × 10²¹ V/m² that passed our other checks, our DFT code's and VASP's sizes differed by over a quarter at 3 of 36 sites of Pd and 12 of 55 of Pt."], "caution": "Some of these results are doubtful; see the notes after them.", "values": {"sites": {"La": {"Vzz_1e21_V_per_m2": -4.17, "asymmetry": 0.0, "Vzz_axis": "along c", "isotope": "139La", "quadrupole_coupling_size_MHz": 20.8, "highest_NQR_line_MHz": 4.45}, "Ru": {"Vzz_1e21_V_per_m2": 4.01, "asymmetry": 0.0, "isotope": "101Ru", "quadrupole_coupling_size_MHz": 44.6, "highest_NQR_line_MHz": 13.4}, "Pd": {"Vzz_1e21_V_per_m2": -0.34, "asymmetry": 0.0, "isotope": "105Pd", "quadrupole_coupling_size_MHz": 5.44, "highest_NQR_line_MHz": 1.63}}}, "structure": {"cell": {"a": 3.558, "c": 7.423}, "sites": [["La", "2g", 0, 0, 0.2381], ["Ru", "1c", 0.5, 0.5, 0], ["Pd", "1d", 0.5, 0.5, 0.5]], "relaxed_in": "r²SCAN", "starting_structure": "a calculated one from the Alexandria database"}, "ground_state": {"method": "r²SCAN", "program": "our DFT code", "energy_above_hull_meV_per_atom": 58, "magnetic_order": "none"}, "notes_on_the_results": {"notes": ["At Ru and Pd, a coarser mesh of k-points may change the gradient by up to a quarter, or by 0.04 × 10²¹ V/m² where it is small."]}, "run_times": {"this_property": ["Our DFT code, r²SCAN single point with electric field gradients (4 atoms, 10,580 k-points): 16 s on 16 vCPUs (AMD EPYC).", "Our DFT code, r²SCAN single point with electric field gradients (4 atoms, 4,096 k-points): 27 s on 4 vCPUs (AMD EPYC).", "Together these used 6.1 vCPU-minutes."]}}